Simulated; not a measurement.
{"formula": "Rh5B2", "space_group": "C2/c", "property": "optical response and colour of a metal", "method": {"name": "r²SCAN", "program": "dft", "known_error": "In our tests on 21 metals, its reflectance near 633 nm missed the measured one by 4 percentage points in the median, but by 19 to 28 in copper, TiN and AuAl₂, and in an earlier test by 38 in VN."}, "notes": ["The spectrum is that of independent particles, without local fields or spin–orbit coupling. The free electrons' damping isn't calculated, but taken as 0.1 eV. The transitions between bands are smeared by 0.1 eV, and their lifetimes, which would smooth peaks and dips, are left out.", "A reflectance is a flat surface's at normal incidence, and the colour is that of its mirror reflection in daylight. They and ε are means over polarisations. The film is free-standing and has that mean ε, and the sunlight is AM1.5G. The sphere is far smaller than the wavelength, and a value for a range is a mean over photon energy.", "The lowest plasmon is taken as the first energy at which ε₁ rises through zero with an ε₂ under 2, or under 5 if that zero is sharp."], "values": {"unscreened_plasma_energy_of_free_electrons_eV": 2.8, "least_unscreened_plasma_energy_over_polarisations_eV": 2.57, "polarisation_of_plasmon_and_onset": "in the direction in which the crystal conducts best", "lowest_plasmon_eV": null, "interband_onset_eV": null, "reflectance_percent": {"450 nm": 60, "550 nm": 63, "633 nm": 67, "650 nm": 68}, "permittivity_at_633_nm": {"ε1": -12, "ε2": 22}, "interband_ε2": {"0.5 eV": 183, "0.75 eV": 105, "1 eV": 67, "1.25 eV": 45, "1.5 eV": 34, "2 eV": 22, "3 eV": 14, "5 eV": 8.1}, "plasmonic_quality_−ε1/ε2_at_633_nm": 0.52, "colour_CIELAB": {"L*": 83, "a*": 2, "b*": 3, "C*": 3}, "sunlight_absorbed_by_an_opaque_piece_percent": 30, "daylight_through_a_10_nm_film_percent": 20, "width_of_hyperbolic_range_eV": 0.0, "absorption_of_a_small_sphere_in_water_um2_per_um3": {"400 to 700 nm": 14, "700 to 1350 nm": 3.0}, "mean_interband_ε2_from_800_to_2500_nm": 77}, "structure": {"cell": {"a": 12.402, "b": 4.891, "c": 5.424, "beta": 97.07}, "sites": [["Rh", "4e", 0, 0.0784, 0.25], ["Rh", "8f", 0.0952, 0.4, 0.9181], ["Rh", "8f", 0.2171, 0.0626, 0.3113], ["B", "8f", 0.1115, 0.1992, 0.5743]], "relaxed_in": "r²SCAN", "starting_structure": "a calculated one from the Alexandria database"}, "ground_state": {"method": "r²SCAN", "program": "dft", "energy_above_hull_meV_per_atom": 36, "magnetic_order": "none"}, "notes_on_the_results": {"notes": ["The free electrons' plasma energy is 2.80 eV (3.0 at 41° from c, 2.8 at 48° from a and 2.6 along b). The plasmon is given for light polarised in the direction in which the crystal conducts best. That polarisation's ε₁ first rises through zero at 10.41 eV, but with an ε₂ of 2.5 that is too damped to count as a plasmon. With such a loss a zero counts only if its width is under a fifth of its energy, and this one's width is 2.21 eV. That polarisation has no plasmon up to 24 eV.", "For light polarised in the direction in which the crystal conducts best, the ε₂ of the transitions between bands is already over 1 at 0.3 eV, the lowest energy that is looked at, so no onset is given.", "At 633 nm, depending on the polarisation, the reflectance runs from 65 to 69%, a contrast of 3 points by the unrounded values.", "The absorption of a small sphere of it in water has no strong, clear peak between 0.5 and 5 eV, but rises to 62 μm² per μm³ by 5 eV. The sphere's plasmon needs ε₁ near −3.5 and a small ε₂.", "From 5.21 eV to 5.64 eV, ε₁ is negative for one polarisation and positive for another, and that is the widest of several such stretches. But to count as hyperbolic it has to be larger in size than ε₂ in both, and no such range is 0.05 eV wide. Within that stretch it comes nearest at 5.44 eV, where ε is −3.3 + 8.0i at 26° from c and 0.22 + 7.7i at 18° from a."]}, "run_times": {"this_property": ["r²SCAN single point with independent-particle optics (14 atoms, 384 k-points, 196 bands, k·p interpolation between the k-points): 66 s on 16 vCPUs (AMD EPYC)."]}}